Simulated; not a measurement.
{"formula": "Ac5Am", "space_group": "Cmmm", "property": "magnetic ground state among collinear orders", "method": {"name": "r²SCAN", "program": "dft", "known_error": "On compounds of Ce, Yb and the actinides in our tests, it told rightly whether a magnet has a net moment or is an antiferromagnet in 29 of 41, and gave moments to 30 of 43 that have no magnetic order."}, "notes": ["The moments are spins alone, and a site's is that within a sphere whose radius is about 0.4 of its atom's shortest bond.", "A label such as Ac1 counts that element's sites, in the structure's order.", "The values with spin–orbit coupling rest on a further run, with no atom moved and the spins started along c. All the others leave it out.", "The polarisation is averaged over about 0.1 eV.", "Nearly all the compounds of Am from which the hull is built are copies of like elements' compounds, so a missing competing phase is likelier than usual.", "A partly filled 5f shell has several states in r²SCAN, and a calculation can end in one that is up to 0.1 eV per atom above the lowest, with another gap and another ranking of the magnetic orders. In our tests, r²SCAN's volumes for metals with moments on americium ran from 4 to 15% too large. In our tests against measurement, r²SCAN bound trivalent americium too weakly, by about 0.8 eV for each Am atom, and tetravalent by 0.4. So it can make americium divalent where it really isn't.", "The moments on americium are the spins alone, without the orbital moment. In trivalent americium, the usual kind, the orbital moment cancels the spin, so americium may really have no moment.", "DFT can miss strong correlation in the 5f bands of americium, so the real states at the Fermi level may be quite different.", "r²SCAN can give a metal moments that are too large, or that the real one lacks, and can choose the wrong order."], "caution": "Some of these results are doubtful; see the notes after them.", "values": {"magnetic_order": "ferromagnetic", "kind_of_order_is_decided_in_this_method": true, "net_moment_μB_per_formula_unit": 8.13, "magnetisation_T": 0.35, "site_moments_μB": {"Ac1": 0.44, "Ac2": -0.06, "Ac3": -0.07, "Am": 7.21}, "spin_polarisation_at_fermi_level_percent": 27, "with_spin_orbit": {"sizes_of_spin_moments_μB": {"Ac": {"from": 0.07, "to": 0.4}, "Am": 7.01}, "net_spin_moment_μB_per_formula_unit": 7.78}, "without_it_on_the_same_k_points": {"sizes_of_spin_moments_μB": {"Ac": {"from": 0.07, "to": 0.42}, "Am": 7.2}, "net_spin_moment_μB_per_formula_unit": 7.97}, "list_of_orders": [{"order": "parallel spins", "energy_meV_per_magnetic_atom": 0}, {"order": "spins opposed in 1/4 of the Am–Am pairs at 5.65 Å and none at 8.84 Å", "energy_meV_per_magnetic_atom": 69}, {"order": "spins opposed in all of the Am–Am pairs at 5.65 Å and half at 8.84 Å", "energy_meV_per_magnetic_atom": 112}, {"order": "spins opposed in half of the Am–Am pairs at 5.65 Å and half at 8.84 Å", "energy_meV_per_magnetic_atom": 130}]}, "structure": {"cell": {"a": 5.653, "b": 16.749, "c": 5.649}, "sites": [["Ac", "2a", 0, 0, 0], ["Ac", "4i", 0, 0.3333, 0], ["Ac", "4j", 0, 0.1667, 0.5], ["Am", "2c", 0.5, 0, 0.5]], "relaxed_in": "r²SCAN", "starting_structure": "a guess, made by putting other elements into another crystal's structure, with its cell estimated from like compounds, by learned potentials and a fit to DFT's volumes"}, "ground_state": {"method": "r²SCAN", "program": "dft", "energy_above_hull_meV_per_atom": 1}, "notes_on_the_results": {"notes": ["By their coarse meshes of k-points, the list's energies can be several meV off.", "This is the lowest state found from seven collinear starts. The list's distances and energies, per Am, are from rougher runs with fewer k-points, on the structure relaxed from parallel spins. With the two compared states relaxed and with the full k-points, the best other state of short period (spins opposed in all of the pairs at 5.65 Å and half at 8.84 Å) lies 114 meV per Am higher. An order that turns over less often, as with two layers up and two down, or unevenly, as with one spin in four, lies closer to parallel spins, at +53 meV per Am with the full k-points, but isn't counted as the best other state. The list leaves out further states, from +139 up."]}}